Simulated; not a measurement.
{"formula": "RbH2PO2", "space_group": "Pnma", "property": "point defect", "of": {"defect": "F on O's site"}, "method": {"name": "DD-RSH-CAM supercell at one k-point, with the atoms held where r²SCAN left them after a search in PBEsol, and corrected for its size", "program": "VASP 6.6.1, with our DFT code for the band gap and the permittivities, and pydefect 0.10.1 for the correction", "known_error": "Seventeen donors' levels were 0.19 eV from measured ones on average, but the six deeper than 0.1 eV were 0.4 off and the worst 1.7."}, "notes": ["Charges from +1 to −1 were calculated, in a supercell of 48 atoms whose images lie 9.9 Å apart. There, at one mean-value k-point, away from Γ, VASP relaxed eleven defect structures with PBEsol, and then, with r²SCAN, the best at each charge that the defect held. A relaxation stops, often at its first step in the second functional, once it is predicted to gain under 4 meV more in the first or 8 meV in the second, and that gain is counted. One that runs out of steps may have up to 50 meV left. The size correction (after Kumagai and Oba) uses a static permittivity of 4.4 to 4.8 by axis.", "Only the nearest neighbours are listed, so longer bonds may be left out.", "In our tests on nine oxides of Zn, Cd or main-group metals, DD-RSH-CAM's gap was always wider than the measured one, by 0.7 eV on average. So this gap may be too wide, and levels may lie nearer one edge or both than is given.", "The remaining notes are on the crystal's structure and ground state.", "The gap in r²SCAN is typically 20 to 30% too narrow, by our tests."], "caution": "Some of these results are doubtful; see the notes after them.", "values": {"host_band_gap_eV": 9.76, "stable_charges": [1, -1], "transition_levels": [{"charges": "+1/-1", "above_valence_band_eV": 6.1, "below_conduction_band_eV": 3.66}]}, "structure": {"cell": {"a": 7.887, "b": 6.444, "c": 7.528}, "sites": [["Rb", "4c", 0.1293, 0.25, 0.1394], ["H", "4c", -0.0177, 0.25, 0.5547], ["H", "4c", 0.2613, 0.25, 0.5509], ["P", "4c", 0.1232, 0.25, 0.6725], ["O", "8d", 0.1251, 0.0492, 0.7746]], "relaxed_in": "r²SCAN", "starting_structure": "a measured one from the Crystallography Open Database"}, "ground_state": {"method": "r²SCAN", "program": "our DFT code", "energy_above_hull_meV_per_atom": 37, "magnetic_order": "none"}, "notes_on_the_results": {"notes": ["VASP then ran DD-RSH-CAM on three of the defect's structures and on the perfect cell, with the atoms held. Those are the states that were stable in r²SCAN or might become so, and the hybrid hasn't tested any other charge. The valence-band top is the perfect cell's highest level, moved by r²SCAN's step from its k-point to the true top, and the gap of 9.8 eV is DD-RSH-CAM's by our DFT code. DD-RSH-CAM's share of exact exchange falls from 100% at short range to 44% at long range, which is the inverse of the crystal's electronic permittivity, and is half way between at 0.4 Å.", "As the Fermi level rises through the gap, the defect's charge goes from +1 to −1. (+1/−1) lies 6.10 eV above the valence-band top and 3.66 eV below the conduction-band bottom. It takes more than one electron at once (negative U), and there the charge 0 lies 0.34 eV higher.", "Counting from the valence-band top, the study from r²SCAN's energies, in HSE06's gap of 6.8 eV, has (+1/−1) at 3.89 eV. That puts (+1/−1) 2.90 eV below HSE06's conduction-band bottom.", "At a charge of +1, it has 1 P at 1.58 Å, where O had 1 P at 1.51 Å, and lies 0.5 Å off the site. At a charge of −1, it has 1 H at 2.17 Å and 1 Rb at 2.64 Å, where O had 1 P at 1.51 Å (of which 1 P is now 2.92 Å away), and lies 1.1 Å off the site, and one H atom has moved 1.1 Å away from the defect's site.", "At a charge of +1, DD-RSH-CAM leaves a force of 1.5 eV/Å, net of any in the perfect cell, on an atom, so that state might gain up to some tenths of an eV by relaxing."]}, "run_times": {"this_property": ["Our DFT code, r²SCAN DFPT permittivity and Born charges with their ground state (24 atoms, 36 k-points, further k-points of its own for the field's response): 16 s on 16 vCPUs (AMD EPYC).", "Our DFT code, RPA@r²SCAN dielectric matrix at one q-point with its ground state (24 atoms, 2 k-points, 1,596 empty bands, 150 eV screening cutoff): 75 s on 16 vCPUs (Intel Xeon).", "Our DFT code, DD-RSH-CAM single point (24 atoms, 3×3×3 k-mesh): 80 s on 16 vCPUs (Intel Xeon).", "Our DFT code, DD-RSH-CAM's screened stand-in single point with band energies (24 atoms, 3×3×3 k-mesh, bands at 5 k-points): 1.8 min on 16 vCPUs (Intel Xeon).", "Our DFT code, r²SCAN single point (24 atoms, 36 k-points): 13 s on 4 vCPUs (Intel Xeon).", "Our DFT code, HSE06 single point with band energies (24 atoms, 3×3×3 k-mesh, bands at 5 k-points): 2.6 min on 16 vCPUs (Intel Xeon).", "Our DFT code, r²SCAN single point with band energies (24 atoms, 54 k-points, bands at 4 k-points): 18 s on 4 vCPUs (Intel Xeon).", "Our DFT code, r²SCAN DFPT Γ-point phonons, permittivity and Born charges with their ground state (24 atoms, 36 k-points, further k-points of its own for the field's response): 31 s on 16 vCPUs (AMD EPYC).", "pydefect, finite-size charge corrections, 12 runs: 2 to 3 s each on 4 vCPUs, summing to 30 s.", "Its runs, timed or not, include those on the perfect crystal, and the semilocal search for the defect's structures."]}}